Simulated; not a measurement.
{"formula": "TlHPO3", "space_group": "P2_1/c", "property": "orbital make-up of the electronic states", "method": {"name": "r²SCAN, with Löwdin's projections of the states", "program": "our DFT code", "known_error": "In our tests on 61 crystals, our DFT code and VASP agreed within 0.05 eV on a centre and 1 point on a share nine times in ten, but another choice of orbitals often changes a share by 10 to 60% of itself, and typically moves a centre by 0.1 eV, or by 0.3 for an early metal's d and 0.7 for a metal's p."}, "notes": ["Our DFT code projects the states on free atoms' orbitals, made orthogonal by Löwdin's method, and our own script averages over energy, so counts and shares are approximate.", "A shell's centre is the mean energy of the middle 80% of its filled states, over all its element's atoms, and its marks are the means around their 10% and 90% points. Its count includes its share of the bonds, so a formally empty shell has one too.", "Energies are from the valence-band top, and states are counted down to −12 eV, or −17 for Tl 6s. A shell may have gaps between its marks, so its centre is a mean and needn't be a level. Weight in a distant band can pull a mark far out, and the centre too.", "The shares of the highest filled and the lowest empty state are means over any states that are degenerate with them. Those within 0.3 eV can differ, since a flatter band nearby can outweigh that state.", "The rest of the states lies in shells that aren't named, such as most elements' outer s, or in no orbital, as between the atoms.", "These states are calculated without spin–orbit coupling, which would split Tl 6p.", "The remaining notes are on the crystal's structure and ground state.", "The gap in r²SCAN is typically 20 to 30% too narrow, by our tests.", "With spin–orbit coupling a gap in r²SCAN is usually too narrow, so it needn't be nearer the real one than the gap without."], "caution": "Some of these results are doubtful; see the notes after them.", "structure": {"cell": {"a": 5.602, "b": 8.443, "c": 7.788, "beta": 95.3}, "sites": [["Tl", "4e", 0.0299, 0.2428, 0.0932], ["H", "4e", 0.4506, 0.6466, 0.693], ["P", "4e", 0.4789, 0.5508, 0.127], ["O", "4e", 0.2184, 0.5407, 0.1604], ["O", "4e", 0.3578, 0.5553, 0.741], ["O", "4e", 0.4075, 0.2146, 0.3706]], "relaxed_in": "r²SCAN", "starting_structure": "a calculated one from the Materials Project"}, "values": {"filled_shells": {"Tl 6s": {"electrons_per_atom": 1.9, "centre_eV": -2.75, "lower_mark_eV": -5.3, "upper_mark_eV": -0.7}, "Tl 6p": {"electrons_per_atom": 0.5, "centre_eV": -3.2, "lower_mark_eV": -6.0, "upper_mark_eV": -0.9}, "H 1s": {"electrons_per_atom": 0.4, "centre_eV": -8.17, "lower_mark_eV": -10.2, "upper_mark_eV": -4.7}, "P 3p": {"electrons_per_atom": 1.6, "centre_eV": -5.65, "lower_mark_eV": -9.3, "upper_mark_eV": -2.1}, "O 2p": {"electrons_per_atom": 5.0, "centre_eV": -3.41, "lower_mark_eV": -7.3, "upper_mark_eV": -1.1}}, "shares_within_0.3_eV_of_the_valence_band_top_percent": {"O 2p": 63, "Tl 6s": 18, "P 3p": 6, "Tl 6p": 2, "the rest": 11}, "shares_within_0.3_eV_of_the_conduction_band_bottom_percent": {"Tl 6p": 80, "O 2p": 5, "P 3p": 4, "Tl 6s": 1, "the rest": 10}, "shares_of_the_highest_filled_state_percent": {"O 2p": 64, "Tl 6s": 19, "P 3p": 5, "Tl 6p": 1, "the rest": 11}, "shares_of_the_lowest_empty_state_percent": {"Tl 6p": 82, "O 2p": 2, "P 3p": 1, "the rest": 15}}, "ground_state": {"method": "r²SCAN", "program": "our DFT code", "energy_above_hull_meV_per_atom": 39, "magnetic_order": "none"}, "notes_on_the_results": {"notes": ["What a shell has below the lowest energy that is counted, as in the 2s bands of N, O and F, is left out, so its count can be short. That limit may run through a band here, so the marks and centres of H 1s may depend on it."]}, "run_times": {"this_property": ["Our DFT code, r²SCAN single point with density of states (24 atoms, 60 k-points, 490-point k-mesh for the density of states): 43 s on 16 vCPUs (AMD EPYC)."]}}